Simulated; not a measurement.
{"formula": "Mg8IrPt2", "space_group": "C2/m", "property": "electric field gradients and quadrupole couplings", "method": {"name": "r²SCAN", "program": "dft", "known_error": "These runs use's own PAW data, which differ from the ground state's."}, "notes": ["The gradients are for atoms at rest. Vzz is the tensor's principal value of largest size. A coupling is the size of eQVzz/h, for the isotope's tabulated quadrupole moment Q (Stone, IAEA, INDC(NDS)-0833, 2021). A site's number counts its element's sites in the structure's order.", "Spin–orbit coupling is left out, which can move the gradients at and beside Ir and Pt. In our tests it moved some heavy elements' by next to nothing, and Bi's in Bi₂Se₃ by over half.", "We haven't compared a gradient at Pt with measurement, so the known error doesn't cover it."], "caution": "Some of these results are doubtful; see the notes after them.", "values": {"sites": {"Mg1": {"Vzz_1e21_V_per_m2": 2.82, "asymmetry": 0.43, "isotope": "25Mg", "quadrupole_coupling_size_MHz": 13.6, "highest_NQR_line_MHz": 3.94}, "Mg2": {"Vzz_1e21_V_per_m2": -0.82, "asymmetry": 0.4, "isotope": "25Mg", "quadrupole_coupling_size_MHz": 3.93, "highest_NQR_line_MHz": 1.14}, "Mg3": {"Vzz_1e21_V_per_m2": -0.26, "asymmetry": 0.95, "isotope": "25Mg", "quadrupole_coupling_size_MHz": 1.27, "highest_NQR_line_MHz": 0.339}, "Mg4": {"Vzz_1e21_V_per_m2": 1.53, "asymmetry": 0.19, "isotope": "25Mg", "quadrupole_coupling_size_MHz": 7.36, "highest_NQR_line_MHz": 2.19}, "Ir": {"Vzz_1e21_V_per_m2": -9.12, "asymmetry": 0.11, "Vzz_axis": "along c", "isotope": "191Ir", "quadrupole_coupling_size_MHz": 180, "highest_NQR_line_MHz": 90.2}, "Pt": {"Vzz_1e21_V_per_m2": 7.05, "asymmetry": 0.84}}}, "structure": {"cell": {"a": 14.918, "b": 4.471, "c": 6.44, "beta": 112.45}, "sites": [["Mg", "4i", 0.1119, 0, 0.4355], ["Mg", "4i", 0.1634, 0, 0.9252], ["Mg", "4i", 0.3191, 0, 0.7507], ["Mg", "4i", 0.4776, 0, 0.2282], ["Ir", "2a", 0, 0, 0], ["Pt", "4i", 0.3152, 0, 0.3228]], "relaxed_in": "r²SCAN", "starting_structure": "a calculated one from the Alexandria database"}, "ground_state": {"method": "r²SCAN", "program": "dft", "energy_above_hull_meV_per_atom": 29, "magnetic_order": "none"}, "notes_on_the_results": {"notes": ["At Ir, a coarser mesh of k-points changes the gradient by 9%.", "By Löwdin's projections in the DFT code, Ir's d orbitals hold 8.84 electrons, and dxy + dx²−y² − (dxz + dyz)/2 − dz² is 0.00, with z along the axis of Vzz. These counts move charge from anions to cations, so they compare only between sites with like neighbours, and to about 0.03 electron. A positive imbalance makes Vzz more positive, but uneven p orbitals, which aren't counted, often outweigh it.", "The gradient at Pt is what is left of large parts that cancel.", "The gradient at Ir is less sure than the known error says.", "At Mg1, Mg2, Mg3, Mg4 and Pt, a coarser mesh of k-points may change the gradient by up to a quarter, or by 0.04 × 10²¹ V/m² where it is small.", "Where the asymmetry is near 1, Vzz's sign and axis say little."]}, "run_times": {"this_property": ["r²SCAN single point with electric field gradients (11 atoms, 960 k-points): 87 s on 4 vCPUs (Intel Xeon).", "r²SCAN single point with electric field gradients on a coarser k-mesh as a check (11 atoms, 480 k-points): 60 s on 4 vCPUs (Intel Xeon).", "r²SCAN single point (11 atoms, 480 k-points): 26 s on 16 vCPUs (Intel Xeon).", "Together these used 17 vCPU-minutes."]}}